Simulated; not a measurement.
{"formula": "CuSCN", "space_group": "Pbca", "property": "the gap in a hybrid whose share of exact exchange follows the crystal's screening", "method": {"name": "a dielectric-dependent hybrid, starting from the crystal as relaxed in r²SCAN", "program": "dft", "run_in": "DD-r²SCANH with spin–orbit coupling", "in_general": "DD-r²SCANH is r²SCAN with a share 1/ε∞ of exact exchange at every range. Elements beyond Ni bring spin–orbit coupling, except beside some lanthanides. Zero-point motion, narrowing wide gaps by up to 1 eV, is omitted. Allowing for both, over 39 solids (Riemelmoser et al., 2026, Nat. Commun. 17, 8323) its mean error was 0.1 eV for gaps under 4.5 eV and 0.4 above. HSE06 rivals it only below 2 eV. The DFT code gives the permittivity and the levels, and our own scripts find the band edges among them.", "caveats": ["This hybrid has no fitted number, but its authors chose r²SCAN as its base by agreement with measured band gaps, and this crystal may have been among those compared."]}, "notes": ["The DFT code calculated the crystal as relaxed in r²SCAN, with no atom moved, in the dielectric-dependent hybrid DD-r²SCANH, which here is r²SCAN with 20.8% exact exchange at every range."], "caution": "Some of these results are doubtful; see the notes after them.", "values": {"band_gap_by_DD-r²SCANH_in_eV": 4.22, "excess_of_the_least_direct_gap_over_the_band_gap_by_DD-r²SCANH_in_eV": 0.1, "electronic_permittivity_by_r²SCAN": 4.82}, "structure": {"cell": {"a": 6.581, "b": 10.969, "c": 7.146}, "sites": [["Cu", "8c", 0.1411, 0.1858, 0.1534], ["C", "8c", 0.1379, 0.5755, 0.7956], ["N", "8c", 0.1186, 0.0221, 0.2336], ["S", "8c", 0.1698, 0.7149, 0.8814]], "relaxed_in": "r²SCAN", "starting_structure": "a calculated one from the Materials Project"}, "notes_on_the_results": {"notes": ["That share is the inverse of the electronic permittivity, which by perturbation theory in r²SCAN is 4.82, the mean of the principal values 3.96, 4.24 and 6.26. One share is a rough description of screening that differs so much by direction.", "Band gap in DD-r²SCANH, with spin–orbit coupling: 4.22 eV, indirect, from Γ to a point near k = (0, 0.5, 0.41). The least direct gap is 4.31 eV, at Γ. Without the coupling the band gap is the same. The change that the coupling makes was found on a coarser k-mesh. Here k is in the reciprocal axes of the conventional cell."]}, "run_times": {"this_calculation": ["r²SCAN DFPT permittivity and Born charges with their ground state (32 atoms, 36 k-points, further k-points of its own for the field's response): 28 s on 16 vCPUs (Intel Xeon).", "r²SCAN-based global hybrid single point with band energies (32 atoms, 24 k-points, bands at 5 k-points): 2.5 min on 32 vCPUs (AMD EPYC).", "r²SCAN-based global hybrid single point with band energies (32 atoms, 8 k-points, bands at 5 k-points): 1.7 min on 16 vCPUs (AMD EPYC).", "r²SCAN+SOC single point with band energies (32 atoms, 18 k-points, with a search for the band edges over many further k-points): 27 s on 16 vCPUs (AMD EPYC).", "r²SCAN-based global hybrid+SOC single point with band energies (32 atoms, 8 k-points, bands at 1 k-point): 14 min on 32 vCPUs (Intel Xeon).", "Together these used 9.3 vCPU-hours."]}}